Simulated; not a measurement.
{"formula": "Sc3TiCu4", "space_group": "P4/mmm", "property": "relaxed structure and formation energy", "method": {"name": "r²SCAN", "program": "dft", "known_error": "On alloys and other crystals with few anions or none in our tests, it missed measured formation enthalpies by 0.05 eV per atom and volumes by 1.5% on average. Its competing phases and elements may have used any of our builds. Put on one zero, their energies agreed within 0.13 meV per atom in nine of ten, but about one magnetic run in fifty ended in another state."}, "notes": ["A learned potential took the relaxation's first steps, and DFT finished it. No distortion of lower symmetry was looked for, except any that an order of spins or orbitals brings, so the crystal may be unstable against one.", "The hull is built from a list of measured and predicted phases of these elements, in the same method. Most of those were relaxed by a learned potential and then loosely by DFT, which in a few left the potential's cell as it was.", "In our tests the cohesive energies of 22 transition metals missed by 0.4 eV per atom on average, and a compound carries its elements' errors in proportion.", "The states at the Fermi level are averaged over about 0.1 eV.", "A label such as Sc1 counts that element's sites, in the structure's order.", "The formation energy is relative to hcp Sc (ferromagnetic in r²SCAN, unlike the real metal; the moments lower that metal by about 40 meV per Sc atom), ω-Ti (lower in r²SCAN than its usual form) and fcc Cu.", "Our list of phases has no other structure of this formula, so none was compared.", "r²SCAN can give a metal moments that are too large, or that the real one lacks, and can choose the wrong order."], "structure": {"cell": {"a": 3.19, "c": 12.793}, "sites": [["Sc", "1a", 0, 0, 0], ["Sc", "2g", 0, 0, 0.2572], ["Ti", "1b", 0, 0, 0.5], ["Cu", "2h", 0.5, 0.5, 0.1273], ["Cu", "2h", 0.5, 0.5, 0.3896]], "relaxed_in": "r²SCAN", "before_relaxation": {"source": "a calculated one from the Alexandria database", "space_group": "P4/mmm", "cell": {"a": 3.22, "c": 12.808}, "sites": [["Sc", "1a", 0, 0, 0], ["Sc", "2g", 0, 0, 0.2577], ["Ti", "1b", 0, 0, 0.5], ["Cu", "2h", 0.5, 0.5, 0.1279], ["Cu", "2h", 0.5, 0.5, 0.3893]]}}, "values": {"formation_energy_eV_per_atom": -0.209, "energy_above_hull_meV_per_atom": 29, "cohesive_energy_eV_per_atom": 4.25, "band_gap_eV": 0.0, "states_at_fermi_level_per_eV_per_atom": 0.61, "unenhanced_sommerfeld_coefficient_mJ_per_K2_per_mol_of_atoms": 1.45, "density_g_per_cm3": 5.57, "volume_Å3_per_atom": 16.27, "magnetic_order": "antiferromagnetic", "kind_of_order_is_decided_in_this_method": true, "net_moment_μB_per_formula_unit": 0.0, "dimensions_of_bonding": 3, "is_polar": false, "nearest_neighbours_Å": {"Ti–Cu": 2.66, "Sc–Cu": 2.78}, "neighbours": {"Sc1": "8 Cu at 2.78 Å and 6 Sc (4 at 3.19 and 2 at 3.29 Å)", "Sc2": "8 Cu (4 at 2.80 and 4 at 2.82 Å), 1 Ti at 3.11 Å and 5 Sc (4 at 3.19 and 1 at 3.29 Å)", "Ti": "8 Cu at 2.66 Å, 2 Sc at 3.11 Å and 4 Ti at 3.19 Å", "Cu1": "8 Sc (4 at 2.78 and 4 at 2.80 Å) and 6 Cu (4 at 3.19, 1 at 3.26 and 1 at 3.36 Å)", "Cu2": "4 Ti at 2.66 Å, 4 Sc at 2.82 Å and 5 Cu (1 at 2.82 and 4 at 3.19 Å)"}, "lowest_mixture_of_other_formulas": [{"formula": "ScCu", "space_group": "Pm-3m", "share_of_atoms": 0.75, "formation_energy_eV_per_atom": -0.27, "structure_is_from": "the Materials Project"}, {"formula": "TiCu", "space_group": "P4/nmm", "share_of_atoms": 0.25, "formation_energy_eV_per_atom": -0.143, "structure_is_from": "the Materials Project"}], "energy_above_that_mixture_meV_per_atom": 29}, "run_times": {"relaxation_and_ground_state": ["The learned potential PET-MAD, first guess at the structure, which DFT may not use (8 atoms): 13 s on 4 vCPUs (AMD EPYC).", "r²SCAN single point, 7 runs: from 9 s (8 atoms, 64 k-points, spin-polarised) to 36 s (8 atoms, 676 k-points, spin-polarised) on 4 vCPUs (AMD EPYC), summing to 2.4 min.", "r²SCAN single point, 5 runs (spin-polarised): from 13 s (16 atoms, 200 k-points, light settings) to 42 s (32 atoms, 108 k-points, light settings) on 16 vCPUs (AMD EPYC), summing to 2.1 min.", "r²SCAN relaxation, 3 runs (spin-polarised): from 16 s (8 atoms, 256 k-points, 6 steps) to 50 s (16 atoms, 338 k-points, 4 steps) on 16 vCPUs (AMD EPYC), summing to 84 s.", "r²SCAN single point (16 atoms, 216 k-points, spin-polarised, light settings): 16 s on 16 vCPUs (AMD EPYC).", "r²SCAN single point with band energies (16 atoms, 338 k-points, bands at 120 k-points, spin-polarised): 60 s on 16 vCPUs (AMD EPYC).", "Together these used 87 vCPU-minutes."]}}